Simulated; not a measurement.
{"formula": "C8H18N10S2", "space_group": "P-1", "property": "orbital make-up of the electronic states", "method": {"name": "r²SCAN+rVV10, with Löwdin's projections of the states", "program": "our DFT code", "known_error": "In our tests on 61 crystals, our DFT code and VASP agreed within 0.05 eV on a centre and 1 point on a share nine times in ten, but another choice of orbitals often changes a share by 10 to 60% of itself, and typically moves a centre by 0.1 eV, or by 0.3 for an early metal's d and 0.7 for a metal's p."}, "notes": ["Our DFT code projects the states on free atoms' orbitals, made orthogonal by Löwdin's method, and our own script averages over energy, so counts and shares are approximate.", "A shell's centre is the mean energy of the middle 80% of its filled states, over all its element's atoms, and its marks are the means around their 10% and 90% points. Its count includes its share of the bonds, so a formally empty shell has one too.", "What a shell has below the lowest energy that is counted, as in the 2s bands of N, O and F, is left out, so its count can be short.", "Energies are from the valence-band top, and states are counted down to −12 eV. A shell may have gaps between its marks, so its centre is a mean and needn't be a level. Weight in a distant band can pull a mark far out, and the centre too.", "The shares of the highest filled and the lowest empty state are means over any states that are degenerate with them. Those within 0.3 eV can differ, since a flatter band nearby can outweigh that state.", "The rest of the states lies in shells that aren't named, such as most elements' outer s, or in no orbital, as between the atoms.", "The remaining notes are on the crystal's structure and ground state.", "In a crystal of molecules, the gap in r²SCAN+rVV10 was typically 35 to 45% narrower than by G₀W₀ in our tests."], "values": {"filled_shells": {"C 2p": {"electrons_per_atom": 3.0, "centre_eV": -5.53, "lower_mark_eV": -8.4, "upper_mark_eV": -2.9}, "H 1s": {"electrons_per_atom": 0.6, "centre_eV": -5.6, "lower_mark_eV": -8.8, "upper_mark_eV": -3.7}, "N 2p": {"electrons_per_atom": 3.3, "centre_eV": -3.8, "lower_mark_eV": -9.5, "upper_mark_eV": -0.9}, "S 3p": {"electrons_per_atom": 3.0, "centre_eV": -4.6, "lower_mark_eV": -7.0, "upper_mark_eV": -2.4}}, "shares_within_0.3_eV_of_the_valence_band_top_percent": {"N 2p": 75, "C 2p": 5, "H 1s": 1, "the rest": 19}, "shares_within_0.3_eV_of_the_conduction_band_bottom_percent": {"N 2p": 95, "C 2p": 2, "the rest": 3}, "shares_of_the_highest_filled_state_percent": {"N 2p": 76, "C 2p": 5, "the rest": 19}, "shares_of_the_lowest_empty_state_percent": {"N 2p": 94, "C 2p": 2, "H 1s": 1, "S 3p": 1, "the rest": 3}}, "structure": {"cell": {"a": 5.739, "b": 7.484, "c": 8.993, "alpha": 113.49, "beta": 97.4, "gamma": 99.4}, "sites": [["C", "2i", 0.1391, 0.0758, 0.3218], ["C", "2i", 0.2285, 0.7739, 0.5382], ["C", "2i", 0.2376, 0.8841, 0.8728], ["C", "2i", 0.2761, 0.5253, 0.1219], ["H", "2i", 0.0193, 0.9272, 0.2745], ["H", "2i", 0.1104, 0.7202, 0.4165], ["H", "2i", 0.1347, 0.8692, 0.9626], ["H", "2i", 0.2382, 0.1254, 0.4485], ["H", "2i", 0.2627, 0.0812, 0.2409], ["H", "2i", 0.3013, 0.039, 0.8926], ["H", "2i", 0.3228, 0.9307, 0.585], ["H", "2i", 0.352, 0.6766, 0.5336], ["H", "2i", 0.3845, 0.8088, 0.8734], ["N", "2i", 0.05, 0.4395, 0.0174], ["N", "2i", 0.3856, 0.4149, 0.1821], ["N", "2i", 0.391, 0.2842, 0.7252], ["N", "2i", 0.4122, 0.713, 0.1784], ["N", "2i", 0.4072, 0.4625, 0.7216], ["S", "2i", 0.0381, 0.7477, 0.6741]], "relaxed_in": "r²SCAN+rVV10", "starting_structure": "a measured one from the Crystallography Open Database"}, "ground_state": {"method": "r²SCAN+rVV10", "program": "our DFT code", "energy_above_hull_meV_per_atom": 305, "magnetic_order": "none"}, "run_times": {"this_property": ["Our DFT code, r²SCAN+rVV10 single point with density of states (38 atoms, 60 k-points, 630-point k-mesh for the density of states): 53 s on 16 vCPUs (AMD EPYC)."]}}